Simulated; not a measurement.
{"guest": "Ir", "face": "C54-TiSi₂(131)", "about": "Ir in place of Ti, from the face inwards. That bears on whether it gathers at the face of a growing film of TiSi2, or is buried in it. The face was cut from the crystal with a = 4.81, b = 8.27, c = 8.54 Å, with Si and Ti outermost.", "method": "Plane-wave PAW DFT in VASP 6.6.1, with its usual datasets at 450 eV. rev-vdW-DF2 made the structures, from the proposals of the learned potential PET-MAD. RPBE, BEEF-vdW and r²SCAN+rVV10 are single points on those, with all lengths scaled to each one's own lattice. The face is an ideal one, in a small cell with no other defect, and energies are electronic unless they say otherwise. The slab is Ti20Si40, 9.8 Å thick with its lowest 18 atoms held, in a cell of 0.74 nm² by 23.3 Å. Its k-mesh is 3×2 shifted for structures and 4×4 shifted for energies, which are extrapolated from a Gaussian smearing of 0.2 eV, and have a dipole correction. The slab's runs have no spin, and each state was tested for a magnet from one start in rev-vdW-DF2. Against rev-vdW-DF2's, lengths are +0.7% in RPBE, -0.1% in BEEF-vdW, -0.4% in r²SCAN+rVV10. The guest is counted from solid Ir, and the atom that it replaces from solid Ti, which needn't be in equilibrium with this compound.", "search": "One Ti atom was replaced in each of 4 of its planes. At each site, PET-MAD relaxed 32 starts up to 1.5 Å off the site, and DFT the lowest one or two that stayed within 2.4 Å of it and left the other atoms on theirs. Any structure in which whole planes of the film had slid was set aside, even if lower, since these values are for the unfaulted film. The guest may be lower between the atoms, on top of the face, or where a neighbour has filled the site, none of which is sought here, and nor is any barrier.", "known_errors": ["Our check against measurements, mostly quoted ones, had only lone atoms in pure metals, with no halogen and only two on a lattice site. It added the interstitials' zero-point energies. For the deepest H's energy against the enthalpy of solution in the bulk, in 14 cases (H), rev-vdW-DF2 was off by a mean 0.11 eV (24% of their mean size), and by 21% in the changes between them, which met our mark. The first figure is 42% in RPBE, 52% in BEEF-vdW and 23% in r²SCAN+rVV10. For the face's state against the deepest, beside the enthalpy of segregation, in 15 cases (C, S, Si and H), rev-vdW-DF2 was off by a mean 0.29 eV (23% of their mean size), and by 56% in the changes between them, which missed our mark. The first figure is 25% in RPBE, 25% in BEEF-vdW and 30% in r²SCAN+rVV10. Those on a lattice site were off by 0.70 eV (50%) and 0.75 eV (79%), against measurements that we had marked beforehand as weak.", "In random samples, the differences between a case's states and tops moved by a mean 0.01 eV (1% of their mean size) and at most 0.10 eV, in 174 cases, with two more k-points each way in rev-vdW-DF2. Lone atoms' formation energies then moved by a mean 0.01 eV (1% of their mean size) and at most 0.14 eV, in 171 cases. The Bader charges' grid wasn't tested.", "Our DFT code, a second code with its own datasets, differed on the energies between states and tops by a mean 0.02 eV (1% of their mean size) and at most 0.14 eV, in 122 cases, and in r²SCAN+rVV10 by a mean 0.02 eV (1% of their mean size) and at most 0.15 eV, in 122 cases. It didn't repeat the formation energies.", "On lattice sites, a larger slab moved those differences in rev-vdW-DF2 by a mean 0.11 eV (13% of their mean size) and at most 0.53 eV, in 18 cases, and the formation energies by a mean 0.09 eV (5% of their mean size) and at most 0.59 eV, in 20 cases.", "Between the atoms, a larger slab moved those differences in rev-vdW-DF2 by a mean 0.08 eV (4% of their mean size) and at most 0.37 eV, in 9 cases, and the formation energies by a mean 0.05 eV (4% of their mean size) and at most 0.20 eV, in 9 cases.", "With three times the starts, on the same potential, 1 of 119 states and 1 of 15 tops were new or over 0.05 eV lower."], "sites": [{"site_under_the_outermost_atoms_Å": 0.0, "the_guest_lies": "in the site", "formation_energy_eV": {"rev-vdW-DF2": -0.68, "RPBE": -0.81, "BEEF-vdW": -0.77, "r²SCAN+rVV10": -0.76, "range": "0.13 eV, 17% of their mean size", "signs": "agree"}, "energy_over_that_at_4.6_Å_eV": {"rev-vdW-DF2": -1.21, "RPBE": -1.2, "BEEF-vdW": -1.2, "r²SCAN+rVV10": -1.23, "range": "0.03 eV, 2% of their mean size", "signs": "agree"}, "in_rev-vdW-DF2": {"move_off_the_site_Å": 0.41, "height_over_the_clean_face's_outermost_atoms_Å": -0.44, "nearest_neighbours_Å": {"Si": [2.46, 2.47, 2.49, 2.51, 2.55, 2.63, 2.76], "Ti": [2.81]}, "bader_charge_e": -1.39, "largest_move_of_a_film_atom_Å": 0.19, "it_and_its_neighbours_Å": "Ir 0.00 0.00 -0.44; Si 1.42 -2.01 -0.48; Si 1.41 0.67 -2.36; Si 0.54 2.42 -0.62; Si -1.54 -1.98 -0.55; Si -1.50 0.70 -2.38; Si 2.58 0.11 0.01; Si -2.71 0.11 0.04; Ti -0.06 -1.39 -2.89"}}, {"site_under_the_outermost_atoms_Å": 0.6, "the_guest_lies": "in the site", "formation_energy_eV": {"rev-vdW-DF2": -0.2, "RPBE": -0.31, "BEEF-vdW": -0.28, "r²SCAN+rVV10": -0.27, "range": "0.11 eV, 42% of their mean size", "signs": "agree"}, "energy_over_that_at_4.6_Å_eV": {"rev-vdW-DF2": -0.73, "RPBE": -0.71, "BEEF-vdW": -0.72, "r²SCAN+rVV10": -0.74, "range": "0.03 eV, 4% of their mean size", "signs": "agree"}, "in_rev-vdW-DF2": {"move_off_the_site_Å": 0.23, "height_over_the_clean_face's_outermost_atoms_Å": -0.84, "nearest_neighbours_Å": {"Si": [2.47, 2.5, 2.55, 2.58, 2.61, 2.62, 2.67, 2.77]}, "bader_charge_e": -1.36, "largest_move_of_a_film_atom_Å": 0.13, "it_and_its_neighbours_Å": "Ir 0.00 0.00 -0.84; Si 0.62 -1.77 -2.44; Si -0.76 -2.25 -0.04; Si 1.37 1.98 0.00; Si 1.41 0.62 -2.91; Si -1.45 2.01 0.00; Si -1.43 0.61 -2.95; Si 2.66 -0.06 -0.58; Si -2.75 -0.07 -0.57"}}, {"site_under_the_outermost_atoms_Å": 2.8, "the_guest_lies": "in the site", "formation_energy_eV": {"rev-vdW-DF2": 0.75, "RPBE": 0.65, "BEEF-vdW": 0.73, "r²SCAN+rVV10": 0.79, "range": "0.14 eV, 19% of their mean size", "signs": "agree"}, "energy_over_that_at_4.6_Å_eV": {"rev-vdW-DF2": 0.23, "RPBE": 0.25, "BEEF-vdW": 0.3, "r²SCAN+rVV10": 0.32, "range": "0.09 eV, 33% of their mean size", "signs": "agree"}, "in_rev-vdW-DF2": {"move_off_the_site_Å": 0.23, "height_over_the_clean_face's_outermost_atoms_Å": -3.04, "nearest_neighbours_Å": {"Si": [2.49, 2.54, 2.55, 2.6, 2.62, 2.69, 2.74, 2.84]}, "bader_charge_e": -1.28, "largest_move_of_a_film_atom_Å": 0.47, "it_and_its_neighbours_Å": "Ir 0.00 0.00 -3.04; Si 0.60 -1.76 -4.69; Si -1.49 1.94 -2.36; Si 1.40 1.96 -2.20; Si -0.70 -2.32 -2.12; Si 1.37 0.63 -5.18; Si -1.46 0.61 -5.22; Si 2.73 -0.08 -2.88; Si -2.83 -0.11 -2.83"}}, {"site_under_the_outermost_atoms_Å": 4.6, "the_guest_lies": "in the site", "formation_energy_eV": {"rev-vdW-DF2": 0.52, "RPBE": 0.4, "BEEF-vdW": 0.43, "r²SCAN+rVV10": 0.47, "range": "0.12 eV, 26% of their mean size", "signs": "agree"}, "in_rev-vdW-DF2": {"move_off_the_site_Å": 0.02, "height_over_the_clean_face's_outermost_atoms_Å": -4.61, "nearest_neighbours_Å": {"Si": [2.54, 2.54, 2.54, 2.55, 2.78, 2.79, 2.8, 2.85, 2.9, 3.09]}, "bader_charge_e": -1.21, "largest_move_of_a_film_atom_Å": 0.25, "it_and_its_neighbours_Å": "Ir 0.00 0.00 -4.61; Si 1.45 -2.03 -5.08; Si -0.60 1.67 -2.79; Si -1.43 -2.01 -5.22; Si 0.68 2.37 -5.26; Si -2.78 0.05 -4.59; Si -1.40 -0.69 -2.30; Si 2.80 0.04 -4.57; Si 1.43 0.64 -6.98; Si -1.44 0.68 -7.03; Si 1.56 -0.70 -2.03"}}], "run_times": ["rev-vdW-DF2 single points on a crystal at several volumes in VASP, 3 runs (1 to 6 atoms): 359 to 784 s each on 16 vCPUs (AMD EPYC).", "RPBE single points on a crystal at several volumes in VASP, 3 runs (1 to 6 atoms): 35 to 281 s each on 16 vCPUs (AMD EPYC).", "BEEF-vdW single points on a crystal at several volumes in VASP, 3 runs (1 to 6 atoms): 226 to 917 s each on 16 vCPUs (AMD EPYC, Intel Xeon).", "r²SCAN+rVV10 single points on a crystal at several volumes in VASP, 3 runs (1 to 6 atoms): 80 to 1,004 s each on 16 vCPUs (AMD EPYC).", "a search with the learned potential PET-MAD, 5 runs (60 atoms): 39 to 62 s each on 16 vCPUs (AMD EPYC, Intel Xeon).", "rev-vdW-DF2 relaxation of a slab in VASP, with the learned potential PET-MAD choosing the steps, 6 runs (60 atoms): 578 to 1,246 s each on 16 vCPUs (AMD EPYC, Intel Xeon).", "rev-vdW-DF2 single point on a slab in VASP, with Bader's charges by critic2, 5 runs (60 atoms): 513 to 750 s each on 16 vCPUs (AMD EPYC, Intel Xeon).", "RPBE, BEEF-vdW and r²SCAN+rVV10 single points on a slab in VASP, 5 runs (60 atoms): 2,307 to 3,635 s each on 16 vCPUs (AMD EPYC, Intel Xeon).", "rev-vdW-DF2 test for spin in VASP, 5 runs (60 atoms): 998 to 1,679 s each on 16 vCPUs (AMD EPYC, Intel Xeon)."]}